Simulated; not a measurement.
{"material": "amorphous SiO₂/largely crystalline HfO₂ with an oxide layer of 50% Hg and 50% Sn", "family": "dipole layers between amorphous silica and largely crystalline hafnia", "design": {"dopant": "Hg", "codopant": "Sn", "share": 50}, "added_cations_1e14_per_cm2": {"Hg": 3.63, "Sn": 3.63}, "method": "Learned potentials made this structure. NEP89 quenched the two films, and PET-MAD relaxed them, and then, with every mass set to 25 u, melted the middle of the stack at 5000 K, held it at 3200 K for 4.5 ps, cooled it to 1400 K in 9 ps and then to 100 K, and relaxed it. r²SCAN at 500 eV (PAW, Γ point, dipole correction) then relaxed it for up to 12 steps, towards 0.12 eV/Å. Atoms tagged 0 stayed where the potentials put them, and those tagged 2 moved as one body. The undoped stacks' and crystalline oxides' values were calculated beforehand in the DFT code, with the same PAW files. A threshold shift is the vacuum step of a blank, which is the same stack with a layer of HfO₂, less this stack's.", "check_against_measurements": "This method missed its check: for six elements, differences between mean shifts were 0.32 V off, where 0.25 was allowed and predicting no change gives 0.44. That supports a large change's direction, and not its size. The other quantities are unchecked. No measured shift was compared for Hg. No measured shift was compared for Sn.", "limits": "There is no silicon channel, gate metal or fixed charge, and the layer was put at the interface by hand. The potentials have no explicit long-range electrostatics. PET-MAD's energies favour large dipoles more than r²SCAN's do, so it probably exaggerates differences between layers. The slab's free faces can set its gap. The melt's height is fixed by an assumed volume for each oxide, which the added thickness mostly repeats.", "note": "This is one small glass. Its step scatters from glass to glass by 0.6 to 1.2 V, depending on the layer, so only the mean of many is a prediction. A state's shares are as the DFT code divides it among the atoms, and another division would give other shares.", "zero_of_the_shifts": "The blank only adds HfO₂ to HfO₂, which should shift nothing, yet its vacuum step lies 0.26 ± 0.05 V from that of the stack with no layer, for an unknown cause. So the zero of these shifts is unsure by about that much, and those from the blank were mostly more negative than the measured ones.", "threshold_shift_of_all_cells_V": {"mean": -0.387, "standard_error": 0.074, "cells": 104, "mean_from_the_stack_with_no_layer": -0.126}, "r2SCAN": {"vacuum_step_hafnia_less_silica_eV": -0.843, "slab_gap_eV": 2.257, "highest_filled_state_shares": {"O": 0.88, "Si": 0.0, "Hf": 0.04, "Sn": 0.0, "Hg": 0.07}, "lowest_empty_state_shares": {"O": 0.56, "Si": 0.03, "Hf": 0.02, "Sn": 0.18, "Hg": 0.2}, "threshold_shift_V": -0.173, "largest_force_left_eV_per_angstrom": 0.862, "dopants": {"Hg": {"effective_coordination_number": 2.51, "oxygen_bond_angstrom": 2.114, "share_of_its_oxygens_on_Si": 0.33, "share_of_its_oxygens_on_Hf": 0.67}, "Sn": {"effective_coordination_number": 4.24, "oxygen_bond_angstrom": 1.999, "share_of_its_oxygens_on_Si": 0.47, "share_of_its_oxygens_on_Hf": 0.65}}, "Si_O_Si_bridges": 41, "oxygens_on_one_Si": 14, "O_O_bonds": 0}, "structure_from_the_learned_potentials": {"cell_angstrom": [10.5, 10.5, 29.0], "elements": "O Si O O O Si Si Si Si O O Si O O O O Si O O O O O O Si O Si O O O O O Si O O O O Si O O Si O O Si O Si Si O O O Si Si Si Si O Si Si O Si O O O Si Si O O O O O O O O O O Hf O O O Hf Hf Hf O O O Hf O O O O Hf Hf Hf Hf O Hf Hf O O O O O Hf Hf O O O Hf Hf Hf O O O O O O O Hf O O O O O O O Hf O O Hf Hf Hf O O Hf O O O O Hf O O O O O O Hf Sn Hg O O Hg O O O Sn O O O O Hg O Sn Hg O Sn O", "tags": "10011101111111000001100011010111011110101011100001010001110100000111000122221112212121111111212211222121222122221112111221121212211122112211221211111111111111111111", "positions_angstrom": [[5.823, 1.469, 14.519], [4.524, 10.298, 5.767], [1.972, 4.996, 6.313], [3.615, 0.253, 9.682], [1.863, 3.639, 10.706], [5.471, 3.227, 11.395], [3.104, 3.962, 6.883], [0.521, 3.38, 11.622], [5.733, 8.552, 10.976], [1.081, 8.679, 10.25], [10.063, 4.698, 11.822], [1.158, 9.564, 11.656], [1.489, 1.008, 14.784], [6.882, 3.335, 10.558], [4.598, 0.019, 7.405], [3.506, 0.895, 5.104], [0.924, 6.164, 6.778], [7.426, 4.479, 6.16], [9.435, 8.549, 8.477], [0.733, 2.923, 13.186], [7.369, 8.394, 10.996], [1.912, 10.171, 6.709], [0.801, 6.593, 8.347], [9.848, 1.529, 6.111], [9.109, 4.676, 15.392], [8.1, 6.924, 11.038], [3.828, 8.836, 5.543], [8.124, 1.373, 12.073], [4.62, 3.964, 6.216], [10.174, 2.331, 10.726], [2.58, 6.118, 10.517], [0.064, 7.697, 9.368], [3.237, 8.404, 8.062], [5.094, 9.845, 11.744], [4.643, 1.829, 11.518], [4.042, 3.391, 14.907], [3.938, 0.411, 11.256], [7.57, 10.186, 7.36], [9.181, 9.514, 14.995], [2.565, 8.672, 6.587], [10.311, 10.45, 11.721], [9.697, 3.078, 6.518], [5.521, 3.052, 14.435], [5.278, 7.266, 11.873], [0.8, 2.497, 14.808], [2.15, 1.126, 5.987], [9.974, 0.565, 7.424], [9.91, 5.659, 6.394], [6.497, 2.114, 6.747], [3.003, 4.636, 9.996], [7.138, 0.727, 6.177], [9.292, 1.011, 11.027], [8.919, 4.444, 6.866], [8.658, 4.427, 8.484], [4.135, 9.626, 8.69], [7.29, 4.438, 9.406], [5.282, 8.731, 9.448], [6.541, 5.248, 16.371], [6.092, 4.233, 8.362], [1.138, 8.74, 13.049], [2.488, 2.455, 6.883], [8.942, 10.105, 8.242], [6.124, 3.7, 6.819], [1.508, 7.546, 6.104], [8.492, 1.073, 5.332], [7.276, 5.884, 10.139], [8.717, 0.335, 9.67], [9.625, 7.035, 10.545], [3.309, 4.565, 8.348], [6.03, 0.002, 5.231], [0.724, 1.404, 5.254], [5.837, 3.641, 12.934], [3.66, 2.726, 22.078], [5.411, 3.842, 22.36], [0.164, 5.252, 21.878], [5.404, 5.213, 23.828], [2.068, 6.315, 16.591], [9.183, 8.019, 18.801], [7.207, 5.458, 19.745], [7.163, 1.259, 23.469], [7.161, 0.002, 21.887], [8.915, 9.442, 20.225], [1.91, 10.463, 23.841], [7.814, 8.51, 16.111], [7.158, 7.976, 22.07], [3.349, 6.897, 18.818], [0.46, 6.713, 18.568], [9.426, 1.427, 19.401], [3.751, 5.163, 19.763], [3.653, 10.484, 19.787], [10.472, 5.049, 19.748], [0.447, 0.224, 19.807], [3.649, 5.253, 21.878], [7.705, 0.538, 19.186], [8.914, 3.841, 22.362], [8.907, 5.216, 23.829], [2.123, 1.244, 19.485], [5.44, 3.992, 20.178], [8.916, 10.463, 23.839], [5.411, 10.464, 23.842], [5.408, 9.094, 22.369], [3.315, 4.859, 16.061], [3.658, 0.002, 21.885], [2.005, 9.234, 20.274], [0.163, 2.726, 22.08], [3.654, 6.504, 23.463], [1.911, 3.843, 22.366], [1.939, 8.162, 17.902], [0.162, 0.004, 21.881], [0.157, 7.978, 22.073], [5.414, 2.406, 23.889], [1.903, 7.656, 23.893], [8.789, 4.034, 20.23], [3.479, 4.064, 17.932], [0.297, 9.342, 18.347], [3.662, 1.257, 23.469], [1.709, 8.812, 16.069], [5.438, 6.402, 19.995], [10.154, 4.299, 17.802], [1.914, 2.406, 23.896], [5.409, 7.654, 23.891], [8.961, 6.501, 20.1], [5.275, 9.113, 20.206], [7.156, 6.506, 23.458], [8.094, 9.658, 17.774], [7.154, 5.252, 21.874], [5.186, 7.914, 18.644], [8.909, 9.094, 22.365], [0.163, 1.255, 23.469], [7.493, 1.884, 17.622], [4.178, 6.204, 14.261], [0.136, 5.823, 16.427], [7.165, 2.727, 22.075], [8.904, 7.656, 23.89], [3.601, 9.358, 18.125], [1.867, 4.391, 20.216], [1.907, 9.094, 22.366], [3.656, 7.977, 22.079], [2.48, 0.044, 11.849], [9.865, 2.154, 15.534], [1.908, 5.214, 23.84], [8.912, 2.407, 23.896], [5.794, 8.778, 16.778], [0.157, 6.508, 23.463], [9.474, 5.383, 13.554], [7.492, 10.356, 13.186], [5.082, 5.738, 16.796], [7.195, 7.283, 18.445], [3.036, 6.234, 12.501], [7.419, 4.742, 17.653], [5.535, 0.898, 19.21], [6.694, 8.763, 14.242], [0.638, 9.696, 14.755], [7.087, 6.48, 15.379], [1.47, 3.822, 15.557], [4.424, 4.256, 10.726], [7.946, 6.444, 12.659], [4.728, 2.514, 18.344], [0.278, 6.45, 14.469], [5.97, 6.981, 13.732], [5.42, 0.089, 15.953], [6.541, 3.894, 15.427], [8.767, 3.152, 16.865], [9.293, 7.332, 16.762]]}, "structure_after_r2SCAN": {"cell_angstrom": [10.5, 10.5, 29.0], "elements": "O Si O O O Si Si Si Si O O Si O O O O Si O O O O O O Si O Si O O O O O Si O O O O Si O O Si O O Si O Si Si O O O Si Si Si Si O Si Si O Si O O O Si Si O O O O O O O O O O Hf O O O Hf Hf Hf O O O Hf O O O O Hf Hf Hf Hf O Hf Hf O O O O O Hf Hf O O O Hf Hf Hf O O O O O O O Hf O O O O O O O Hf O O Hf Hf Hf O O Hf O O O O Hf O O O O O O Hf Sn Hg O O Hg O O O Sn O O O O Hg O Sn Hg O Sn O", "tags": "10011101111111000001100011010111011110101011100001010001110100000111000122221112212121111111212211222121222122221112111221121212211122112211221211111111111111111111", "positions_angstrom": [[5.938, 1.222, 14.239], [4.524, 10.298, 5.767], [1.972, 4.996, 6.313], [3.626, 0.259, 9.666], [2.013, 3.571, 10.64], [5.576, 3.177, 11.312], [3.104, 3.962, 6.883], [0.624, 3.268, 11.428], [5.752, 8.507, 10.93], [1.149, 8.688, 10.128], [10.113, 4.564, 11.518], [1.241, 9.528, 11.554], [1.698, 0.893, 14.456], [6.994, 3.276, 10.483], [4.598, 0.019, 7.405], [3.506, 0.895, 5.104], [0.924, 6.164, 6.778], [7.426, 4.479, 6.16], [9.435, 8.549, 8.477], [0.706, 2.828, 13.018], [7.398, 8.358, 10.93], [1.912, 10.171, 6.709], [0.801, 6.593, 8.347], [9.848, 1.529, 6.111], [9.364, 4.401, 15.071], [8.139, 6.902, 10.937], [3.828, 8.836, 5.543], [8.315, 1.403, 12.1], [4.62, 3.964, 6.216], [10.353, 2.172, 10.511], [2.709, 6.083, 10.596], [0.084, 7.709, 9.332], [3.237, 8.404, 8.062], [5.121, 9.802, 11.706], [4.733, 1.796, 11.448], [4.118, 3.08, 14.62], [3.993, 0.394, 11.236], [7.57, 10.186, 7.36], [9.392, 9.333, 14.723], [2.565, 8.672, 6.587], [10.364, 10.361, 11.665], [9.697, 3.078, 6.518], [5.637, 2.806, 14.238], [5.281, 7.206, 11.756], [0.974, 2.363, 14.614], [2.15, 1.126, 5.987], [9.974, 0.565, 7.424], [9.91, 5.659, 6.394], [6.497, 2.114, 6.747], [3.123, 4.64, 10.007], [7.138, 0.727, 6.177], [9.384, 0.963, 10.97], [8.919, 4.444, 6.866], [8.658, 4.427, 8.484], [4.135, 9.626, 8.69], [7.303, 4.43, 9.377], [5.303, 8.736, 9.407], [6.868, 4.953, 16.14], [6.092, 4.233, 8.362], [1.263, 8.6, 12.876], [2.488, 2.455, 6.883], [8.942, 10.105, 8.242], [6.124, 3.7, 6.819], [1.508, 7.546, 6.104], [8.492, 1.073, 5.332], [7.271, 5.905, 10.033], [8.68, 0.293, 9.674], [9.681, 7.035, 10.516], [3.309, 4.565, 8.348], [6.03, 0.002, 5.231], [0.724, 1.404, 5.254], [6.031, 3.537, 12.828], [4.011, 2.438, 21.621], [5.761, 3.555, 21.903], [0.514, 4.965, 21.421], [5.754, 4.926, 23.372], [2.347, 6.125, 16.163], [9.482, 7.747, 18.358], [7.525, 5.213, 19.336], [7.514, 0.972, 23.012], [7.512, -0.285, 21.43], [9.282, 9.245, 19.781], [2.26, 10.176, 23.384], [8.049, 8.192, 15.736], [7.509, 7.689, 21.613], [3.625, 6.612, 18.42], [0.759, 6.475, 18.128], [9.706, 1.162, 18.606], [4.108, 4.869, 19.307], [3.98, 10.211, 19.338], [10.848, 4.868, 19.368], [0.739, -0.047, 19.313], [4.0, 4.966, 21.421], [7.888, 0.169, 18.867], [9.265, 3.554, 21.906], [9.258, 4.929, 23.373], [2.41, 0.933, 19.004], [5.811, 3.708, 19.725], [9.267, 10.176, 23.382], [5.762, 10.177, 23.386], [5.759, 8.807, 21.913], [3.652, 4.683, 15.703], [4.008, -0.286, 21.429], [2.282, 8.946, 19.787], [0.514, 2.439, 21.623], [4.005, 6.217, 23.006], [2.262, 3.556, 21.909], [2.248, 7.916, 17.501], [0.513, -0.284, 21.425], [0.507, 7.69, 21.616], [5.765, 2.119, 23.432], [2.254, 7.369, 23.436], [9.175, 3.758, 19.767], [3.811, 3.755, 17.531], [0.568, 9.105, 17.864], [4.013, 0.97, 23.012], [2.053, 8.668, 15.679], [5.761, 6.135, 19.612], [10.574, 4.008, 17.504], [2.264, 2.119, 23.439], [5.759, 7.366, 23.434], [9.289, 6.275, 19.708], [5.616, 8.816, 19.758], [7.506, 6.219, 23.002], [8.274, 9.347, 17.431], [7.504, 4.965, 21.417], [5.472, 7.573, 18.201], [9.26, 8.807, 21.909], [0.514, 0.968, 23.013], [7.557, 1.583, 17.402], [4.389, 5.884, 14.054], [0.444, 5.473, 16.072], [7.516, 2.44, 21.618], [9.255, 7.369, 23.433], [3.94, 9.074, 17.692], [2.217, 4.134, 19.78], [2.257, 8.807, 21.909], [4.007, 7.69, 21.622], [2.519, 0.05, 11.801], [10.157, 1.893, 15.501], [2.258, 4.927, 23.383], [9.263, 2.12, 23.439], [6.032, 8.434, 16.356], [0.507, 6.221, 23.006], [9.538, 5.111, 13.291], [7.657, 10.235, 13.005], [5.456, 5.526, 16.693], [7.522, 6.974, 18.011], [2.364, 6.264, 12.616], [7.841, 4.414, 17.349], [5.806, 0.61, 18.876], [6.942, 8.496, 13.924], [0.823, 9.605, 14.582], [7.326, 6.165, 15.082], [1.66, 3.72, 15.27], [4.564, 4.235, 10.66], [8.034, 6.275, 12.488], [5.226, 2.285, 17.821], [0.562, 6.145, 14.019], [6.074, 6.719, 13.506], [5.604, -0.233, 15.598], [6.592, 3.595, 15.298], [9.191, 2.625, 17.079], [9.602, 7.062, 16.329]]}, "run_times": ["melt and quench of 2 cells with the learned potential PET-MAD, 64 runs (164 atoms): 2,399 to 5,592 s each on 4 vCPUs (AMD EPYC, Intel Xeon).", "r²SCAN relaxation, 123 runs (164 atoms): 128 to 1,615 s each on 16 vCPUs (AMD EPYC, Intel Xeon).", "HSE06 single point, 4 runs (164 atoms): 412 to 1,012 s each on 16 vCPUs (AMD EPYC, Intel Xeon)."]}